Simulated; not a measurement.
{"film": "amorphous InGaZnO₄ of low density (4.75 g/cm³)", "defect": "one added O", "series": "Added O atoms in amorphous InGaZnO₄ of low density (4.75 g/cm³), from site to site", "method": "Plane-wave PAW DFT in our DFT code, at the one k-point (¼, ¼, ¼) and at the film's own fixed lattice. r²SCAN found the structures, with the middle of a smooth cutoff at 330 eV in the searches and then at 540 eV. HSE06, DD-PBE0 and HISS are single points at those structures, at 510 eV. DD-PBE0 has 1/ε∞ = 0.337 of exact exchange, by the film's calculated ε∞, and HISS is a double range-separated hybrid. An even number of electrons was relaxed without spin, and then tested for a lower magnetic state in r²SCAN, but in the hybrids only at a peroxide's saddles with a narrow gap. \"HSE06, relaxed\" is no single point, but has each structure converged again in HSE06. At each charge DFT relaxed starting structures about the site. Where a first round of those gave a form of the wanted sort, with an even number of electrons, a learned potential proposed more. The lowest form of that sort was taken, which needn't be the lowest in the cell. Where hops were searched, it then settled, step by step, into any lower minimum that it reaches with its charge kept, either over less than 0.2 eV or, if that minimum is no hop away, by a way no higher than its lowest hop. The film wasn't annealed about it. At −2 the added O is an oxide ion like the rest, and is taken to be the one that is left over when all O are matched to the perfect film's sites by the least movement. At 0 two O are bonded, as a peroxide. The first starts lay within about 3.5 Å of the chosen O, and were followed wherever they relaxed to. The charge −1, which has one hole within 4.2 Å of the added O, was searched from their forms. A single hole counts as trapped if two atoms have at least 0.45 of its spin in r²SCAN, by Hirshfeld's moments. r²SCAN tends to spread a hole, and to distort the film too little about it. It may find none where a hybrid would, and the hybrids' single points may bind one too weakly. That, or a missed form, would make the correlation energy U too low. So a hole was also relaxed in HSE06 directly, with the metals pushed back from one O near the defect, and the spin set there. It began from r²SCAN's lowest minimum, or from the form with no hole, and r²SCAN's starts may include its result. In \"HSE06, relaxed\", levels and comparisons between sites take the lower of the two forms, unless that hole went over 4.2 Å away. Where it's over 0.1 eV the lower, those comparisons leave out the other methods' values that involve this charge, as a film's means always do. They leave out those values in every method where HSE06's hole didn't stay at the defect, and r²SCAN's lies over 0.2 eV above one that spread or went elsewhere. A formation energy has the Fermi level at the same method's conduction edge, counts O from ½O₂ at rest, and has Kumagai and Oba's correction for a charge's images. A level (q/q′) is the Fermi level at which those charges' lowest forms tie. Unless they say otherwise, levels are counted from the same method's conduction edge in the perfect cell, with its atoms at rest, so a positive one is in the band. The valence edge is that cell's highest filled level, and a level under it means that the holes would rather be in the band. Two charges' forms may lie at different places, and what is calculated from both then includes the energy of that move. The edges are from a 2×2×2 mesh through Γ. Electrons that spread over more than a quarter of the atoms are the band's, and give no value. Atoms' charges and spins, lengths and harmonic wavenumbers are r²SCAN's, the last with all but the defect's own atoms held. A free energy adds the ideal gases, those atoms' modes and an O₂'s spin states, less the chosen O's three modes for each O of the film that those atoms include or replace, and no other change in the film's vibrations or edges. To see whether the glass itself had relaxed, each of r²SCAN's forms was undone and relaxed, which can miss a gain. A form one hop away wasn't, and may include one. It's the end of a hop that was recorded, and others may end lower. In, Ga and Zn count as bonded to O, F or N within 2.65, 2.35 and 2.5 Å, and to Cl within 0.35 more. Two anions are bonded within 2.1 Å, or 2.3 with Cl. A metal's count of O leaves out an added O₂. Its bond to O is broken or made if it passes that length by 0.15 Å on both sides. Coordinates are in Å from the middle of the defect's anions, or from the O that has most of a lone hole, as are a form's distances to the chosen site and to other forms. The film's change leaves out any atom that is added or taken out, with its bonds.", "film's_making": "The film is modelled by 8 cubic, periodic and stoichiometric cells of 168 atoms, with no surface and no hydrogen of their own. A learned potential cooled each from a melt, at 10 K/ps from 1,900 to 700 K, in a swollen box that it then released, which left it less dense, with wider voids. r²SCAN relaxed the cells to zero pressure, though a cube keeps a shear stress of about 1 GPa, and aged them: it put a vacancy (neutral, and +2) or a proton at each O, or a hydride beside each metal atom, relaxed, undid that and relaxed again, and kept any form that was over 0.04 eV lower with no O–O or metal–metal bond. A wider search can still find lower ones. A sputtered or ALD film isn't made so, and its structure may differ.", "known_errors": "At 30 sites of ten such defects in three compositions, r²SCAN's search was repeated with up to twice the starts and other random shakes. Of their 55 forms, 51 kept their energy within 0.05 eV. The other four differed by 0.3 to 0.5 eV (20 to 35% of r²SCAN's mean gap), two each way, so a search can miss a lower form. In cells four times as large, relaxed again in r²SCAN at the lower cutoff and with no new search, 55 formation energies moved by 0.13 eV, and 39 levels by 0.12 (root mean squares; both about 9% of that gap). Those of charged added O, of two holes and of two trapped electrons moved by up to 0.5. At the same structures, 16 r²SCAN levels differed in VASP by 0.04 eV, and 47 formation energies by 0.08 (root mean squares; 3 and 6% of that gap). From each method's conduction edge, 27 two-electron levels of added O, and of N, F or Cl in an O's place, lay on average 0.60 eV higher in r²SCAN than in the RPA with G₀W₀'s edge, and 0.42 higher in HSE06 (20 and 14% of G₀W₀'s gap). DD-PBE0's and HISS's differed from the RPA's by 2 and 4% of it (root mean squares).", "lab_check": "No energy or level of this defect in an amorphous film was compared with a measurement, so those and their trends with composition are unchecked. We found no sound measured energy of a peroxide of In, Ga or Zn. In crystals, the enthalpies of making Li₂O₂, SrO₂ and BaO₂ from their metals' oxides and O₂ were compared with measured ones, at 298 K and with r²SCAN's harmonic modes. HSE06's were too high by 0.29 eV for each added O (a root mean square; 49% of their size), which misses our bar of 0.2 eV, DD-PBE0's by 49%, HISS's by 41% and r²SCAN's by 27%. HSE06's changes between metals were off by 17% of the measured changes, within our bar of 50%. HSE06's gap of amorphous InGaZnO₄ is 21% under measured ones, and DD-PBE0's and HISS's are 8 to 9% over.", "cell": {"atoms": "In24 Ga24 Zn24 O96", "side_Å": 13.92, "film's_density_g/cm³": 4.75}, "site": "cell 1, site 143, an O that was chosen at random, apart from its cell's others", "cell's_gap_eV": {"r²SCAN": 1.61, "HSE06": 2.76, "DD-PBE0": 4.31, "HISS": 3.64, "HSE06, relaxed": 2.82}, "calculated_static_permittivity_in_the_correction": 8.0, "charges": [{"charge": "0", "starting_structures": "36", "it_is": "a peroxide ion", "bonds": ["O–O at 1.479 Å"], "its_anions": [{"atom": "O", "its_metals_(and_how_many_O_each_has)": "In at 2.17 Å (5 O), In at 2.25 Å (5 O)", "Bader_charge_e": -0.72}, {"atom": "O", "its_metals_(and_how_many_O_each_has)": "Zn at 2.09 Å (4 O), In at 2.16 Å (5 O)", "Bader_charge_e": -0.67}], "from_the_chosen_site_Å": 0.48, "film's_change": {"furthest_move": "O by 0.63 Å", "move_over_0.5_Å": "1 O"}, "atoms_within_3.5_Å_xyz": "O -0.37 -0.34 -0.54; O 0.37 0.34 0.54; In -1.31 1.24 1.56; Zn 1.93 1.38 -0.38; In -0.74 0.90 -2.28; In -1.99 -1.83 -0.03; O -2.46 -0.42 1.37; O 0.81 2.20 -1.71; O -2.30 -1.09 -2.05", "its_own_atoms'_wavenumbers_cm⁻¹": [883, 475, 414, 285, 260, 221], "highest_filled_Kohn–Sham_level,_where_it's_over_the_valence_edge_and_lies_at_the_defect,_from_the_conduction_edge_eV": {"HSE06, relaxed": -2.65}, "formation_energy_eV": {"r²SCAN": 0.35, "HSE06": 0.46, "DD-PBE0": 0.45, "HISS": 0.39, "HSE06, relaxed": 0.46}, "to_add_for_a_free_energy_eV": {"against": "0.2 bar of O₂"}}, {"charge": "−1", "starting_structures": "15, of which 5 spread the hole over many atoms", "its_anions": [{"atom": "O", "its_metals_(and_how_many_O_each_has)": "Ga at 2.02 Å (5 O), Zn at 2.07 Å (4 O), Zn at 2.09 Å (4 O), In at 2.35 Å (6 O)", "Bader_charge_e": -1.1, "spin": 0.36}], "atoms_with_at_least_0.1_of_the_hole's_spin": [{"atom": "O", "its_metals_(and_how_many_O_each_has)": "Zn at 1.93 Å (4 O), Ga at 1.94 Å (5 O), In at 2.22 Å (5 O)", "Bader_charge_e": -1.02, "spin": 0.46, "is_the_defect's_own_atom": false}, {"atom": "O", "its_metals_(and_how_many_O_each_has)": "Ga at 2.02 Å (5 O), Zn at 2.07 Å (4 O), Zn at 2.09 Å (4 O), In at 2.35 Å (6 O)", "Bader_charge_e": -1.1, "spin": 0.36, "from_the_first_Å": 2.37, "is_the_defect's_own_atom": true}], "from_the_chosen_site_Å": 4.44, "film's_change": {"furthest_move": "Zn by 1.46 Å", "move_over_0.5_Å": "4 Zn, 6 O and 1 Ga", "bonds_broken": "1 In–O, 1 Ga–O and 5 Zn–O", "bonds_made": "1 Ga–O and 3 Zn–O"}, "atoms_within_3.5_Å_xyz": "O 0.00 0.00 0.00; Ga -0.77 -0.61 1.77; Zn -0.18 -1.79 -1.04; Zn -1.29 0.69 -1.48; In 2.04 0.81 0.82; O -0.15 -2.21 0.85; O 0.23 1.04 2.53; O -1.53 -1.08 -2.30; O 1.47 2.60 0.02; O -2.61 -0.40 1.50; O -0.57 2.45 -1.90; O 2.60 -1.06 1.52; O 1.35 -2.53 -1.94", "formation_energy_eV": {"r²SCAN": -0.35, "HSE06": -0.04, "DD-PBE0": -0.53, "HISS": -0.21, "HSE06, relaxed": -0.11}, "of_which_the_images'_correction_in_r²SCAN_eV": 0.15, "the_hole_as_it_relaxed_in_HSE06_directly,_with_that_method's_lengths_and_spins": {"its_anions": [{"atom": "O", "its_metals_(and_how_many_O_each_has)": "Ga at 1.98 Å (5 O), Zn at 2.09 Å (4 O), Zn at 2.13 Å (4 O), In at 2.34 Å (6 O)", "spin": 0.36}], "atoms_with_at_least_0.1_of_the_hole's_spin": [{"atom": "O", "its_metals_(and_how_many_O_each_has)": "Zn at 1.95 Å (4 O), Ga at 1.97 Å (5 O), In at 2.24 Å (5 O)", "spin": 0.59, "is_the_defect's_own_atom": false}, {"atom": "O", "its_metals_(and_how_many_O_each_has)": "Ga at 1.98 Å (5 O), Zn at 2.09 Å (4 O), Zn at 2.13 Å (4 O), In at 2.34 Å (6 O)", "spin": 0.36, "from_the_first_Å": 2.3, "is_the_defect's_own_atom": true}], "from_the_chosen_site_Å": 4.43, "from_the_other_charges'_forms_Å": {"0": 4.1, "−2": 0.1}, "film's_change": {"furthest_move": "Zn by 1.48 Å", "move_over_0.5_Å": "4 Zn and 6 O", "bonds_broken": "1 In–O, 1 Ga–O and 5 Zn–O", "bonds_made": "1 Ga–O and 3 Zn–O"}, "formation_energy_eV": {"HSE06, relaxed": -0.11}}}, {"charge": "−2", "starting_structures": "48", "it_is": "an oxide ion", "its_anions": [{"atom": "O", "its_metals_(and_how_many_O_each_has)": "Ga at 1.93 Å (4 O), Zn at 1.99 Å (4 O), Zn at 2.14 Å (4 O), In at 2.26 Å (6 O)", "Bader_charge_e": -1.3}], "from_the_chosen_site_Å": 4.44, "film's_change": {"furthest_move": "Zn by 1.59 Å", "move_over_0.5_Å": "4 Zn, 7 O, 2 Ga and 2 In", "bonds_broken": "1 In–O, 2 Ga–O and 5 Zn–O", "bonds_made": "1 In–O, 1 Ga–O and 3 Zn–O"}, "atoms_within_3.5_Å_xyz": "O 0.00 0.00 0.00; Ga -0.78 -0.96 1.48; Zn -1.18 0.68 -1.45; Zn -0.10 -1.84 -1.09; In 1.95 0.80 0.79; O -0.22 -2.56 0.69; O 0.53 1.29 2.56; O -2.61 -0.54 1.37; O -1.47 -1.09 -2.38; O 1.54 2.64 -0.04; O 2.56 -1.11 1.44; O -0.51 2.44 -1.99; O -0.33 -1.17 3.25", "its_own_atoms'_wavenumbers_cm⁻¹": [522, 435, 317], "highest_filled_Kohn–Sham_level,_where_it's_over_the_valence_edge_and_lies_at_the_defect,_from_the_conduction_edge_eV": {"r²SCAN": -0.95, "HSE06": -2.1, "DD-PBE0": -3.65, "HISS": -2.97, "HSE06, relaxed": -2.17}, "formation_energy_eV": {"r²SCAN": -1.52, "HSE06": -1.68, "DD-PBE0": -2.85, "HISS": -2.36, "HSE06, relaxed": -1.77}, "of_which_the_images'_correction_in_r²SCAN_eV": 0.59, "to_add_for_a_free_energy_eV": {"against": "0.2 bar of O₂"}}], "between_the_charges'_forms_in_r²SCAN_Å": {"0 and −1": 4.2, "0 and −2": 4.2, "−1 and −2": 0.1}, "levels_from_the_conduction_edge_eV": {"(0/−2)": {"r²SCAN": -0.93, "HSE06": -1.07, "DD-PBE0": -1.65, "HISS": -1.38, "HSE06, relaxed": -1.12}, "(0/−1)": {"r²SCAN": -0.69, "HSE06": -0.51, "DD-PBE0": -0.98, "HISS": -0.6, "HSE06, relaxed": -0.57}, "(−1/−2)": {"r²SCAN": -1.17, "HSE06": -1.64, "DD-PBE0": -2.33, "HISS": -2.15, "HSE06, relaxed": -1.66}}, "those_levels_over_the_valence_edge_eV": {"(0/−2)": {"r²SCAN": 0.68, "HSE06": 1.69, "DD-PBE0": 2.66, "HISS": 2.27, "HSE06, relaxed": 1.7}, "(0/−1)": {"r²SCAN": 0.92, "HSE06": 2.25, "DD-PBE0": 3.33, "HISS": 3.04, "HSE06, relaxed": 2.25}, "(−1/−2)": {"r²SCAN": 0.44, "HSE06": 1.12, "DD-PBE0": 1.99, "HISS": 1.49, "HSE06, relaxed": 1.16}}, "correlation_energy_U,_the_second_electron's_level_less_the_first's_eV": {"r²SCAN": -0.48, "HSE06": -1.13, "DD-PBE0": -1.34, "HISS": -1.55, "HSE06, relaxed": -1.09}, "stablest_of_these_charges_at_the_conduction_edge,_before_any_hop": {"r²SCAN": "−2", "HSE06": "−2", "DD-PBE0": "−2", "HISS": "−2", "HSE06, relaxed": "−2"}, "those_methods_agree_on_it": true, "notes": ["At charge −2, this is the form into which it settled while its hops were searched, 0.13 eV under the first search's lowest in r²SCAN.", "At charge −1, the film doesn't go back once the defect is undone, but in r²SCAN stays 0.24 eV over where it began.", "At charge −2, the film doesn't go back once the defect is undone, but in r²SCAN stays 0.24 eV over where it began."], "note_on_the_runs": "A run of rough relaxations has up to four, with the time of all and the steps of the longest.", "run_times": ["rough r²SCAN relaxations of a search, in our DFT code, 47 runs (168 to 169 atoms): 207 to 3,166 s each on 4 vCPUs (AMD EPYC, AMD EPYC 9755, Intel Xeon).", "relaxations with a learned potential, and not DFT, 2 runs (169 atoms): 6 s each on one shared H100.", "r²SCAN relaxation and single point, in our DFT code, 9 runs (168 to 169 atoms): 251 to 711 s each on 8 vCPUs (AMD EPYC, AMD EPYC 9755, Intel Xeon).", "single points in HSE06, DD-PBE0, HISS, with the search for lower states, in our DFT code, 5 runs (169 atoms): 44 to 184 s each on one H100.", "HSE06 relaxation and single point, in our DFT code, 7 runs (169 atoms): 23 to 73 s each on one H100.", "r²SCAN force constants by finite differences, in our DFT code, 4 runs (168 to 169 atoms): 321 to 1,750 s each on 8 vCPUs (AMD EPYC, AMD EPYC 9755, Intel Xeon).", "the molecule O₂ in each method, in our DFT code (2 atoms): 75 s on one H200.", "rough r²SCAN relaxations of a search, in our DFT code (168 atoms): 8 s on one H200.", "r²SCAN relaxation and single point, in our DFT code (168 atoms): 14 s on one H200.", "single points in HSE06, DD-PBE0, HISS, with the search for lower states, in our DFT code (168 atoms): 44 s on one H200.", "HSE06 relaxation and single point, in our DFT code (168 atoms): 23 s on one H200.", "single points in r²SCAN, HSE06, DD-PBE0, HISS, with the search for lower states, in our DFT code (168 atoms): 162 s on one H200.", "single points in HSE06, with the search for lower states, in our DFT code (168 atoms): 43 s on one H200."]}